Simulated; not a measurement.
{"formula": "KGa(SeO4)2", "space_group": "C2/m", "property": "effective masses", "method": {"name": "r²SCAN without spin–orbit coupling or phonons, as the bare bands' conductivity masses, averaged over each edge's carriers at 300 K", "program": "The DFT code and BoltzTraP2 26.3.1", "known_error": "We have no test on bands as narrow as its holes', whose masses depend strongly on the functional, and whose real carriers often hop as small polarons, while in our tests the electrons' masses of 12 semiconductors were 8% off HSE06's."}, "notes": ["A carrier's mass is the harmonic mean over directions.", "The distance to the next band is the least at one k-point, among the states within 0.1 eV of the edge.", "Coordinates of k are in the reciprocal axes of the conventional cell.", "The remaining notes are on the crystal's structure and ground state.", "The gap in r²SCAN is typically 20 to 30% too narrow, by our tests."], "structure": {"cell": {"a": 8.226, "b": 5.373, "c": 7.944, "beta": 95.74}, "sites": [["K", "2a", 0, 0, 0], ["Ga", "2c", 0, 0, 0.5], ["Se", "4i", 0.3753, 0, 0.698], ["O", "4i", 0.2363, 0, 0.5335], ["O", "4i", 0.3111, 0, 0.8831], ["O", "8j", 0.0066, 0.2515, 0.3181]], "relaxed_in": "r²SCAN", "starting_structure": "a calculated one, made by putting other elements into a structure from the Materials Project or the Crystallography Open Database and relaxing it with the learned potential PET-OMat"}, "values": {"electron_mass_mₑ": 0.58, "electron_masses_by_direction_mₑ": {"along b": 0.4, "along a": 0.65, "normal to the ab plane": 0.84}, "electron_density_of_states_mass_mₑ": 0.59, "effective_density_of_conduction_states_at_300_K_per_cm3": 1.1e+19, "conduction_bottom_at": "Γ", "distance_to_the_next_conduction_band_eV": 1.44, "hole_mass_mₑ": 3.0, "hole_masses_by_direction_mₑ": {"along b": 1.6, "at 7° from [10−1]": 3.3, "at 5° from [101]": 16}, "hole_density_of_states_mass_mₑ": 3.9, "effective_density_of_valence_states_at_300_K_per_cm3": 1.9e+20, "valence_top_at": "zone-boundary point k = (1, 0, 0)", "distance_to_the_next_valence_band_eV": 0.11}, "ground_state": {"method": "r²SCAN", "program": "dft", "energy_above_hull_meV_per_atom": 0, "magnetic_order": "none"}, "run_times": {"this_property": ["r²SCAN single point with band energies (12 atoms, 63 k-points, bands at 88 k-points): 12 s on 4 vCPUs (AMD EPYC).", "r²SCAN single point with band energies, 4 runs (12 atoms, 63 k-points): from 9 s (bands at 256 k-points) to 15 s (bands at 320 k-points) on 16 vCPUs, summing to 47 s.", "BoltzTraP2, band interpolation and Boltzmann transport (12 atoms, 4 bands, 598 irreducible k-points): 8 s on 4 vCPUs (AMD EPYC).", "Together these used 14 vCPU-minutes."]}}